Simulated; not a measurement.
{"material": "amorphous SiO₂/largely crystalline HfO₂ with an oxide layer of 75% Ge and 25% B", "family": "dipole layers between amorphous silica and largely crystalline hafnia", "design": {"dopant": "Ge", "codopant": "B", "share": 25}, "added_cations_1e14_per_cm2": {"B": 1.81, "Ge": 5.44}, "method": "Learned potentials made this structure. NEP89 quenched the two films, and PET-MAD relaxed them, and then, with every mass set to 25 u, melted the middle of the stack at 5000 K, held it at 3200 K for 4.5 ps, cooled it to 1400 K in 9 ps and then to 100 K, and relaxed it. r²SCAN at 500 eV (PAW, Γ point, dipole correction) then relaxed it for up to 12 steps, towards 0.12 eV/Å. Atoms tagged 0 stayed where the potentials put them, and those tagged 2 moved as one body. The undoped stacks' and crystalline oxides' values were calculated beforehand in the DFT code, with the same PAW files. A threshold shift is the vacuum step of a blank, which is the same stack with a layer of HfO₂, less this stack's.", "check_against_measurements": "This method missed its check: for six elements, differences between mean shifts were 0.32 V off, where 0.25 was allowed and predicting no change gives 0.44. That supports a large change's direction, and not its size. The other quantities are unchecked. No measured shift was compared for B. No measured shift was compared for Ge.", "limits": "There is no silicon channel, gate metal or fixed charge, and the layer was put at the interface by hand. The potentials have no explicit long-range electrostatics. PET-MAD's energies favour large dipoles more than r²SCAN's do, so it probably exaggerates differences between layers. The slab's free faces can set its gap. The melt's height is fixed by an assumed volume for each oxide, which the added thickness mostly repeats.", "note": "This is one small glass. Its step scatters from glass to glass by 0.6 to 1.2 V, depending on the layer, so only the mean of many is a prediction. A state's shares are as the DFT code divides it among the atoms, and another division would give other shares.", "zero_of_the_shifts": "The blank only adds HfO₂ to HfO₂, which should shift nothing, yet its vacuum step lies 0.26 ± 0.05 V from that of the stack with no layer, for an unknown cause. So the zero of these shifts is unsure by about that much, and those from the blank were mostly more negative than the measured ones. This layer's mean shift is negative from the blank and positive from the stack with no layer, so the calculation doesn't show which way it moves a threshold.", "threshold_shift_of_all_cells_V": {"mean": -0.161, "standard_error": 0.087, "cells": 124, "mean_from_the_stack_with_no_layer": 0.099}, "r2SCAN": {"vacuum_step_hafnia_less_silica_eV": -1.355, "slab_gap_eV": 4.155, "highest_filled_state_shares": {"Si": 0.0, "O": 0.95, "Hf": 0.05, "Ge": 0.0, "B": 0.0}, "lowest_empty_state_shares": {"Si": 0.0, "O": 0.47, "Hf": 0.49, "Ge": 0.04, "B": 0.0}, "threshold_shift_V": -0.666, "largest_force_left_eV_per_angstrom": 0.063, "dopants": {"B": {"effective_coordination_number": 2.95, "oxygen_bond_angstrom": 1.374, "share_of_its_oxygens_on_Si": 0.17, "share_of_its_oxygens_on_Hf": 0.33}, "Ge": {"effective_coordination_number": 4.11, "oxygen_bond_angstrom": 1.757, "share_of_its_oxygens_on_Si": 0.3, "share_of_its_oxygens_on_Hf": 0.48}}, "Si_O_Si_bridges": 44, "oxygens_on_one_Si": 8, "O_O_bonds": 0}, "structure_from_the_learned_potentials": {"cell_angstrom": [10.5, 10.5, 29.0], "elements": "Si O O Si O O Si O O O O O O O O O O O Si Si O Si O O O O Si Si O O Si O O Si Si O Si O Si Si O O O O Si Si O O O O O O O Si Si O O O Si Si Si O O Si O O O Si O O O Si O Hf Hf O Hf O O O Hf O O Hf O O O O O O Hf Hf Hf O O O O Hf O Hf Hf O O Hf Hf O O Hf O Hf Hf O Hf O Hf O Hf O O O O O Hf O O Hf O O O Hf O O O O O O O O O O O Hf O Hf O O O Ge B O O O Ge O Ge Ge O O Ge O O Ge O O O O B", "tags": "11011001011100100110111101100100010001010000011110010010001101101000101011122212211221222112121122221112122112222112111122112212112121122122111211111111111111111111111", "positions_angstrom": [[4.033, 9.809, 11.323], [3.379, 6.67, 9.822], [6.627, 9.704, 5.411], [8.389, 1.421, 11.631], [7.638, 8.57, 12.942], [6.718, 4.893, 7.604], [4.509, 2.993, 8.318], [5.882, 2.947, 9.193], [7.6, 8.615, 7.702], [1.249, 0.58, 12.757], [4.431, 6.531, 12.168], [7.269, 2.474, 12.176], [5.556, 5.339, 5.267], [1.045, 4.351, 5.928], [4.342, 9.662, 9.756], [8.348, 3.036, 8.268], [1.243, 9.675, 5.541], [7.647, 4.7, 10.155], [0.404, 7.252, 11.61], [0.204, 8.68, 6.318], [3.017, 8.619, 11.685], [6.909, 9.265, 11.649], [3.328, 0.762, 11.427], [0.81, 7.775, 10.125], [4.457, 6.346, 7.387], [7.521, 0.162, 11.11], [3.14, 7.014, 11.386], [7.862, 9.688, 6.487], [9.864, 2.401, 6.231], [10.234, 4.536, 9.938], [4.021, 10.445, 8.427], [7.293, 3.114, 5.819], [2.915, 6.08, 5.294], [0.172, 2.997, 9.791], [3.371, 5.82, 8.45], [4.822, 3.277, 6.738], [7.117, 3.914, 8.848], [9.195, 9.28, 9.779], [1.555, 5.878, 6.184], [9.024, 5.574, 10.238], [3.652, 4.265, 8.867], [3.831, 10.454, 5.307], [1.917, 5.953, 7.765], [3.85, 1.557, 8.516], [6.113, 4.17, 6.266], [1.722, 0.952, 11.247], [6.922, 8.274, 10.349], [8.764, 6.95, 14.782], [5.4, 9.628, 12.142], [1.891, 1.73, 6.16], [5.171, 9.845, 7.445], [1.398, 2.452, 10.734], [8.015, 0.734, 6.976], [0.844, 2.901, 6.664], [7.554, 7.132, 13.745], [9.223, 9.119, 5.809], [2.683, 10.059, 7.592], [0.941, 3.118, 8.278], [0.281, 9.158, 9.495], [8.081, 8.23, 9.2], [2.395, 0.167, 6.105], [10.483, 8.567, 12.424], [9.153, 0.795, 12.936], [8.362, 2.306, 6.797], [1.077, 10.429, 10.129], [4.749, 7.971, 5.388], [0.517, 7.113, 5.926], [4.431, 6.442, 5.773], [8.756, 6.747, 9.137], [0.293, 8.938, 7.925], [9.413, 2.078, 10.508], [5.069, 9.499, 5.846], [4.182, 3.701, 15.934], [6.622, 2.196, 19.718], [8.978, 0.17, 18.574], [3.772, 9.146, 21.913], [4.889, 7.398, 22.202], [6.254, 0.395, 23.675], [4.995, 9.186, 18.128], [3.77, 5.652, 21.914], [4.887, 0.397, 22.2], [0.213, 9.66, 17.784], [4.71, 5.71, 18.297], [7.552, 9.141, 23.303], [3.772, 2.149, 21.912], [0.617, 3.479, 17.744], [9.022, 5.644, 21.914], [6.298, 2.141, 21.716], [8.696, 0.391, 23.725], [7.305, 5.941, 12.609], [2.955, 2.19, 15.544], [2.304, 9.145, 23.307], [3.338, 6.148, 19.685], [3.448, 3.899, 23.726], [2.303, 7.675, 19.177], [5.608, 1.805, 17.925], [8.696, 3.89, 23.724], [4.886, 3.9, 22.2], [8.701, 7.393, 23.731], [7.549, 2.14, 23.3], [4.093, 0.398, 18.217], [10.344, 9.463, 14.83], [5.0, 0.493, 20.069], [2.301, 2.147, 23.302], [4.538, 3.74, 17.842], [1.005, 3.898, 23.676], [9.023, 9.141, 21.913], [1.17, 9.243, 19.578], [10.104, 7.82, 19.806], [10.14, 7.393, 22.205], [10.136, 3.892, 22.201], [1.052, 9.136, 21.723], [7.552, 5.642, 23.303], [1.638, 0.737, 16.008], [6.302, 9.053, 19.583], [3.453, 7.4, 23.733], [1.617, 2.603, 19.393], [4.943, 7.28, 20.189], [4.887, 1.614, 14.077], [8.32, 2.101, 18.474], [6.3, 9.139, 21.719], [6.26, 7.393, 23.676], [7.43, 2.394, 16.464], [10.496, 3.667, 20.083], [6.255, 3.896, 23.674], [2.301, 5.648, 23.306], [2.322, 0.447, 19.307], [1.048, 2.141, 21.718], [5.211, 3.798, 20.061], [9.184, 3.938, 18.623], [6.299, 5.643, 21.718], [6.601, 0.786, 15.541], [1.049, 5.641, 21.72], [2.773, 4.186, 19.392], [7.058, 3.373, 14.81], [3.447, 0.399, 23.725], [9.021, 2.14, 21.91], [7.951, 8.985, 18.143], [1.01, 7.392, 23.681], [1.006, 0.397, 23.675], [6.058, 6.865, 14.45], [6.572, 5.474, 19.54], [6.634, 3.957, 17.791], [10.137, 0.392, 22.201], [9.691, 7.345, 16.964], [7.41, 7.334, 19.801], [3.01, 2.263, 17.69], [10.384, 10.09, 13.216], [5.311, 0.865, 15.218], [4.243, 0.524, 16.003], [9.59, 6.31, 11.575], [10.294, 0.362, 20.056], [5.611, 5.741, 13.118], [0.132, 5.694, 15.564], [8.873, 7.467, 18.57], [6.141, 2.808, 13.471], [7.447, 0.266, 19.878], [1.343, 3.254, 14.98], [0.235, 4.019, 16.029], [1.75, 6.442, 12.036], [9.055, 3.682, 16.449], [0.144, 10.471, 16.2], [5.065, 4.094, 12.993], [8.419, 5.739, 18.414], [7.777, 3.916, 20.152], [9.171, 0.876, 16.576], [9.654, 6.662, 15.801]]}, "structure_after_r2SCAN": {"cell_angstrom": [10.5, 10.5, 29.0], "elements": "Si O O Si O O Si O O O O O O O O O O O Si Si O Si O O O O Si Si O O Si O O Si Si O Si O Si Si O O O O Si Si O O O O O O O Si Si O O O Si Si Si O O Si O O O Si O O O Si O Hf Hf O Hf O O O Hf O O Hf O O O O O O Hf Hf Hf O O O O Hf O Hf Hf O O Hf Hf O O Hf O Hf Hf O Hf O Hf O Hf O O O O O Hf O O Hf O O O Hf O O O O O O O O O O O Hf O Hf O O O Ge B O O O Ge O Ge Ge O O Ge O O Ge O O O O B", "tags": "11011001011100100110111101100100010001010000011110010010001101101000101011122212211221222112121122221112122112222112111122112212112121122122111211111111111111111111111", "positions_angstrom": [[4.024, 9.877, 11.314], [3.381, 6.674, 9.829], [6.627, 9.704, 5.411], [8.431, 1.5, 11.574], [7.656, 8.82, 12.966], [6.718, 4.893, 7.604], [4.509, 2.993, 8.318], [5.881, 2.954, 9.196], [7.6, 8.615, 7.702], [1.249, 0.613, 12.66], [4.468, 6.717, 12.192], [7.436, 2.658, 12.132], [5.556, 5.339, 5.267], [1.045, 4.351, 5.928], [4.362, 9.68, 9.757], [8.348, 3.036, 8.268], [1.243, 9.675, 5.541], [7.654, 4.736, 10.139], [0.415, 7.3, 11.662], [0.204, 8.68, 6.318], [2.988, 8.699, 11.65], [6.895, 9.416, 11.644], [3.341, 0.84, 11.372], [0.789, 7.889, 10.196], [4.457, 6.346, 7.387], [7.454, 0.32, 11.058], [3.151, 7.089, 11.382], [7.862, 9.688, 6.487], [9.864, 2.401, 6.231], [10.232, 4.582, 9.898], [4.021, 10.445, 8.427], [7.293, 3.114, 5.819], [2.915, 6.08, 5.294], [0.196, 3.049, 9.777], [3.371, 5.82, 8.45], [4.822, 3.277, 6.738], [7.117, 3.914, 8.848], [9.187, 9.375, 9.768], [1.555, 5.878, 6.184], [9.032, 5.617, 10.238], [3.652, 4.265, 8.867], [3.831, 10.454, 5.307], [1.917, 5.953, 7.765], [3.85, 1.557, 8.516], [6.113, 4.17, 6.266], [1.737, 1.025, 11.181], [6.931, 8.378, 10.38], [8.801, 7.331, 14.867], [5.381, 9.723, 12.149], [1.891, 1.73, 6.16], [5.171, 9.845, 7.445], [1.424, 2.546, 10.734], [8.015, 0.734, 6.976], [0.844, 2.901, 6.664], [7.594, 7.407, 13.814], [9.223, 9.119, 5.809], [2.683, 10.059, 7.592], [0.941, 3.118, 8.278], [0.274, 9.232, 9.484], [8.075, 8.296, 9.221], [2.395, 0.167, 6.105], [10.483, 8.54, 12.598], [9.161, 0.823, 12.862], [8.362, 2.306, 6.797], [1.092, 10.524, 10.04], [4.749, 7.971, 5.388], [0.517, 7.113, 5.926], [4.431, 6.442, 5.773], [8.752, 6.818, 9.176], [0.293, 8.938, 7.925], [9.464, 2.096, 10.444], [5.069, 9.499, 5.846], [4.544, 4.235, 15.864], [6.949, 2.851, 19.696], [9.346, 0.855, 18.533], [4.148, 9.816, 21.89], [5.266, 8.067, 22.179], [6.631, 1.064, 23.652], [5.365, 9.834, 18.154], [4.147, 6.321, 21.891], [5.263, 1.066, 22.176], [0.597, 10.338, 17.734], [5.024, 6.348, 18.256], [7.929, 9.81, 23.28], [4.148, 2.818, 21.889], [0.915, 4.131, 17.697], [9.399, 6.313, 21.891], [6.675, 2.81, 21.693], [9.073, 1.06, 23.702], [7.37, 6.223, 12.663], [3.254, 2.736, 15.524], [2.68, 9.814, 23.284], [3.692, 6.778, 19.678], [3.824, 4.568, 23.703], [2.668, 8.327, 19.207], [5.877, 2.482, 17.941], [9.073, 4.559, 23.701], [5.263, 4.569, 22.177], [9.078, 8.062, 23.708], [7.926, 2.809, 23.278], [4.436, 1.024, 18.252], [10.47, 9.84, 14.901], [5.381, 1.16, 20.07], [2.678, 2.816, 23.279], [4.837, 4.38, 17.773], [1.382, 4.567, 23.653], [9.4, 9.81, 21.89], [1.517, 9.892, 19.547], [10.454, 8.483, 19.752], [10.517, 8.062, 22.182], [10.513, 4.561, 22.178], [1.429, 9.805, 21.7], [7.928, 6.311, 23.28], [1.865, 1.293, 15.679], [6.694, 9.724, 19.572], [3.83, 8.069, 23.71], [1.922, 3.246, 19.345], [5.308, 7.906, 20.16], [5.163, 1.963, 14.117], [8.624, 2.759, 18.416], [6.676, 9.808, 21.696], [6.636, 8.062, 23.653], [7.719, 3.027, 16.42], [10.821, 4.319, 20.046], [6.632, 4.565, 23.651], [2.678, 6.317, 23.283], [2.68, 1.083, 19.328], [1.425, 2.81, 21.695], [5.544, 4.48, 20.038], [9.497, 4.583, 18.584], [6.676, 6.312, 21.695], [6.873, 1.329, 15.681], [1.426, 6.31, 21.697], [3.092, 4.814, 19.338], [7.334, 3.827, 14.676], [3.824, 1.068, 23.702], [9.398, 2.809, 21.887], [8.327, 9.664, 18.142], [1.386, 8.061, 23.658], [1.382, 1.066, 23.652], [6.098, 7.101, 14.506], [6.89, 6.139, 19.489], [6.932, 4.61, 17.705], [10.514, 1.061, 22.178], [9.942, 7.994, 16.894], [7.77, 7.986, 19.77], [3.264, 2.863, 17.623], [10.41, 10.158, 13.205], [5.588, 1.332, 15.322], [4.506, 1.049, 16.107], [9.632, 6.322, 11.578], [10.661, 1.044, 20.017], [5.677, 5.992, 13.155], [0.37, 6.317, 15.527], [9.209, 8.116, 18.53], [6.382, 3.12, 13.428], [7.826, 0.946, 19.855], [1.716, 3.922, 14.996], [0.528, 4.644, 15.979], [1.778, 6.498, 12.046], [9.344, 4.3, 16.384], [0.415, 11.02, 16.087], [5.229, 4.326, 12.924], [8.745, 6.383, 18.368], [8.094, 4.576, 20.096], [9.516, 1.514, 16.522], [9.834, 7.221, 15.787]]}, "run_times": ["melt and quench of 2 cells with the learned potential PET-MAD, 64 runs (167 atoms): 2,628 to 5,734 s each on 4 vCPUs (AMD EPYC, Intel Xeon).", "r²SCAN relaxation, 127 runs (167 atoms): 89 to 947 s each on 16 vCPUs (AMD EPYC, Intel Xeon).", "HSE06 single point, 4 runs (167 atoms): 550 to 1,149 s each on 16 vCPUs (AMD EPYC, Intel Xeon)."]}